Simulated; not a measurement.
{"stack_from_the_bottom_up": "Cu(111) | Rh(111), with about 25% of the two first planes' atoms exchanged", "subject": "The electrical resistance and the adhesion of a join of two conductors whose first planes are mixed, as at the floor of a via in a chip's wiring.", "series": ["Joins of Cu(111) and Rh(111) (what changes is the share of the two first planes' atoms that have changed places)"], "method": {"structure": "Plane-wave PAW r²SCAN in our DFT code, at 0 K, with a smooth cutoff centred on 450 eV and no spin–orbit coupling. The slab has 125 atoms and 74 Å², with vacuum beyond it and a dipole correction. Its crystals share one plane lattice, at which each bulk was relaxed along the normal. Each lead's outer planes keep that bulk's spacing, and the upper ones move as one block. The rest was relaxed with 12 k-points in the plane and 0.2 eV of Gaussian smearing, without spin.", "search": "The learned potentials PET-MAD-XS and PET-MAD proposed forms, in 360 relaxations and short anneals. Those varied each crystal's translation and twin, and the number of each lead's atoms at its face (by whole formula units), which come from or go to its bulk. 2 of 2 independent searches ended within 0.01 J/m² of PET-MAD's lowest. r²SCAN relaxed 5 forms, and in the lowest 3 pairs of atoms were exchanged at random between the two first planes, of 13 and 12 atoms. That was done three times, and the lowest after relaxation is given. The mixing is imposed, and needn't be stable. The faces, their orientation and the repeat were chosen.", "resistance": "Landauer transmission at zero bias between two semi-infinite perfect crystals, from plane-wave PAW DFT in our DFT code, in r²SCAN, PBEsol and LAK (the meta-GGA of Lebeda, Aschebrock and Kümmel), all on one structure. The junction's potential comes from a slab of 250 atoms, with about 15 Å or more of each crystal, k-points that span 38 Å or more, a Gaussian smearing of 0.1 eV and no search for lower electronic states. Each crystal's potential comes from a bulk run of its own. The plane waves fade out smoothly around 450 eV in r²SCAN, 360 eV in PBEsol and 570 eV in LAK. The conductance per area, G, is averaged over the electrons' energies at 300 K, with the atoms at rest, and is summed over 74 inequivalent k-points in r²SCAN, on a fixed mesh of 12×12. With G₁ and G₂ the perfect crystals' ballistic conductances, the specific resistance is 1/G − (1/G₁ + 1/G₂)/2, a formula that takes the arriving electrons' directions to be randomised. 1 fΩ m² is 10⁻¹⁵ Ω m².", "adhesion": "The work of adhesion parts two materials. A bare lead is left with a perfect, pure face, for which any atoms come from or go to its bulk. So it includes the energy of unmixing. Each half keeps the stack's plane lattice, and was shaken and relaxed by r²SCAN, with no search for reconstructions. The energies are single points with 24 k-points and 0.15 eV of smearing, extrapolated to none, each with a search for lower electronic states, which tries other magnetic orders in r²SCAN only. PBEsol and RPBE use r²SCAN's structures, scaled evenly to their own mean volume of the two leads."}, "checks_and_errors": {"resistance": "This method missed its lab check. On sharp joins of 27 pairs of elemental metals, the main method differed from the resistances measured in cold, mostly sputtered multilayers by a factor of 1.8 on average, with 16 too high, and several off by over threefold. A magnet counted by a quarter of the sum of its two spins' resistances. Without the 4 pairs that mix most in those samples the mean factor was 1.6. Where two pairs' measurements differ by over 75%, it ordered them rightly 83% of the time. Through a layer of h-BN it was many orders of magnitude under the one measurement, whose transferred sheet may not have been in clean contact. We found no usable measurement for a conducting liner, a residue or a compound's join. As a second code, SIESTA with TBtrans repeated 88 of our smaller junctions in PBEsol, on the same structures and by the same formula. Of those, 53 had a liner or residue, and 81 were drawn at random. It gave no result on 2 more. It hadn't finished 2 more. Our DFT code's whole resistance differed from SIESTA's by a median 1.9%, and by at most 17%.", "adhesion": "Works of adhesion missed our lab check, on 12 similar pairs, nearly all with Cu. Clean cells at 0 K differed from the measurements, most of which were made hot, by 99% of their size on average (10 too high).", "our_tests_of_these_stacks": "In 12 stacks, longer leads with refined k-points moved the resistance by under 4%, but by 9% through graphene. In eight, denser k-points moved the work by under 1%. The other samples show how much the arrangement matters.", "limits": "Each arrangement is one small periodic patch. A small repeat has no widely spaced misfit dislocations, and fixes the crystals' orientation and strain."}, "layers_in_r²SCAN": {"lower Cu": {"crystal": "fcc", "surface_cells": 13, "principal_strains_in_the_plane_percent": [1.1, 1.1], "strain_along_the_normal_percent": -0.8}, "upper Rh": {"crystal": "fcc", "surface_cells": 12, "principal_strains_in_the_plane_percent": [-1.0, -1.0], "strain_along_the_normal_percent": 0.6, "least_angle_between_its_closest_rows_and_those_of_the_crystal_below_deg": 16}, "atoms_added_to_the_lower_and_the_upper_lead's_perfect_face": [0, 0]}, "resistance": {"by_method": {"r²SCAN": {"specific_resistance_fOhm_m2": 0.648, "conductance_per_fOhm_m2": 0.7578, "perfect_crystal's_ballistic_conductance_per_fOhm_m2": {"lower Cu": 1.11, "upper Rh": 2.25}, "percent_of_channels_reflected": {"lower Cu": 31.9, "upper Rh": 66.3}, "percent_that_must_reflect_for_want_of_a_channel_at_the_same_wavevector_of_this_cell": {"lower Cu": 0.0, "upper Rh": 51.0}, "change_in_the_resistance_on_every_other_k_point_percent": -0.2}, "PBEsol": {"specific_resistance_fOhm_m2": 0.648, "conductance_per_fOhm_m2": 0.7566, "perfect_crystal's_ballistic_conductance_per_fOhm_m2": {"lower Cu": 1.11, "upper Rh": 2.23}, "percent_of_channels_reflected": {"lower Cu": 31.9, "upper Rh": 66.1}, "percent_that_must_reflect_for_want_of_a_channel_at_the_same_wavevector_of_this_cell": {"lower Cu": 0.0, "upper Rh": 50.0}, "change_in_the_resistance_on_every_other_k_point_percent": 0.9}, "LAK": {"specific_resistance_fOhm_m2": 0.645, "conductance_per_fOhm_m2": 0.7607, "perfect_crystal's_ballistic_conductance_per_fOhm_m2": {"lower Cu": 1.11, "upper Rh": 2.27}, "percent_of_channels_reflected": {"lower Cu": 31.7, "upper Rh": 66.4}, "percent_that_must_reflect_for_want_of_a_channel_at_the_same_wavevector_of_this_cell": {"lower Cu": 0.0, "upper Rh": 51.0}, "change_in_the_resistance_on_every_other_k_point_percent": -0.7}}, "range_across_methods_as_percent_of_their_mean": 0.4, "what_it_adds_to_a_via_of_10_by_10_nm_in_r²SCAN_ohm": 6.48, "specific_resistance_if_the_join_scattered_every_electron_at_random_from_r²SCAN's_leads_fOhm_m2": 0.672}, "adhesion": {"lower Cu | upper Rh": {"work_of_adhesion_J_m2": {"r²SCAN": 3.15, "PBEsol": 3.3, "RPBE": 2.33}, "work_functions_of_the_parted_faces_in_r²SCAN_eV": {"lower half": 4.8, "upper half": 5.17}}}, "other_samples": [{"r²SCAN_energy_over_the_given_form_J_m2": 0.005, "r²SCAN_specific_resistance_fOhm_m2": 0.607}, {"r²SCAN_energy_over_the_given_form_J_m2": 0.008, "r²SCAN_specific_resistance_fOhm_m2": 0.647}], "bonds_and_charges_in_r²SCAN": {"lower Cu | upper Rh": {"pairs_of_the_two_materials": {"Cu-Rh": {"shortest_A": 2.46, "within_3.29_A": {"per_nm2": 96.6, "mean_A": 2.65}}}, "atoms_at_the_interface": {"lower Cu": {"Cu": {"atoms": 13, "mean_bader_charge_e": 0.1, "mean_hirshfeld_moment_muB": 0.0}}, "upper Rh": {"Rh": {"atoms": 12, "mean_bader_charge_e": -0.14, "mean_hirshfeld_moment_muB": -0.01}}}}, "the leads' deeper relaxed planes": {"lower Cu": {"Cu": {"atoms": 26, "mean_bader_charge_e": 0.02, "mean_hirshfeld_moment_muB": 0.0}}, "upper Rh": {"Rh": {"atoms": 24, "mean_bader_charge_e": 0.0, "mean_hirshfeld_moment_muB": -0.05}}}, "net_bader_charge_e_per_nm2": {"lower Cu": 2.4, "upper Rh": -2.4}}, "notes": ["r²SCAN found moments of up to 0.3 μB in the stack and 0.4 μB in the upper half, counting the slab's far faces. The other methods' single points lost them, so those moments may be an artefact of r²SCAN."], "structure": {"about": "The relaxed slab. Its first 26 atoms and its next 24 are perfect crystal, which the lower and the upper lead continue.", "cell_A": [[9.2129, 0.0, 0.0], [-4.6064, 7.9786, 0.0], [0.0, 0.0, 33.0]], "atoms_A": [["Cu", 4.961, 4.092, 8.549], ["Cu", 4.252, 6.547, 8.549], ["Cu", 8.15, 1.023, 8.549], ["Cu", -1.772, 3.478, 8.549], ["Cu", -2.48, 5.933, 8.549], ["Cu", 1.417, 0.409, 8.549], ["Cu", 0.709, 2.864, 8.549], ["Cu", 0.0, 5.319, 8.549], ["Cu", -0.709, 7.774, 8.549], ["Cu", 3.189, 2.25, 8.549], ["Cu", 2.48, 4.705, 8.549], ["Cu", 1.772, 7.16, 8.549], ["Cu", 5.669, 1.637, 8.549], ["Cu", 3.898, 5.114, 6.5], ["Cu", 3.189, 7.569, 6.5], ["Cu", 7.087, 2.046, 6.5], ["Cu", 6.378, 4.501, 6.5], ["Cu", -3.543, 6.956, 6.5], ["Cu", 0.354, 1.432, 6.5], ["Cu", -0.354, 3.887, 6.5], ["Cu", -1.063, 6.342, 6.5], ["Cu", 2.835, 0.818, 6.5], ["Cu", 2.126, 3.273, 6.5], ["Cu", 1.417, 5.728, 6.5], ["Cu", 5.315, 0.205, 6.5], ["Cu", 4.606, 2.66, 6.5], ["Rh", 1.019, 6.92, 23.549], ["Rh", 3.323, 0.271, 23.549], ["Rh", 1.019, 1.601, 23.549], ["Rh", -1.284, 2.931, 23.549], ["Rh", 5.626, 4.26, 23.549], ["Rh", 3.323, 5.59, 23.549], ["Rh", 7.929, 0.271, 23.549], ["Rh", 5.626, 1.601, 23.549], ["Rh", 3.323, 2.931, 23.549], ["Rh", 1.019, 4.26, 23.549], ["Rh", -1.284, 5.59, 23.549], ["Rh", -3.587, 6.92, 23.549], ["Rh", 2.555, 6.92, 25.756], ["Rh", 4.858, 0.271, 25.756], ["Rh", 2.555, 1.601, 25.756], ["Rh", 0.252, 2.931, 25.756], ["Rh", -2.051, 4.26, 25.756], ["Rh", 4.858, 5.59, 25.756], ["Rh", 0.252, 0.271, 25.756], ["Rh", 7.161, 1.601, 25.756], ["Rh", 4.858, 2.931, 25.756], ["Rh", 2.555, 4.26, 25.756], ["Rh", 0.252, 5.59, 25.756], ["Rh", -2.051, 6.92, 25.756], ["Cu", 8.231, 1.137, 14.682], ["Cu", -1.817, 3.53, 14.645], ["Cu", 5.726, 4.286, 16.959], ["Cu", 1.41, 0.353, 14.724], ["Cu", 0.653, 2.925, 14.751], ["Cu", 0.029, 5.334, 14.801], ["Cu", -0.603, 7.676, 14.641], ["Cu", -1.275, 5.56, 16.987], ["Cu", 2.446, 4.704, 14.791], ["Cu", 1.886, 7.19, 14.68], ["Cu", 3.355, 5.578, 16.945], ["Cu", 4.837, 4.093, 14.724], ["Cu", 4.212, 6.595, 14.785], ["Cu", 7.12, 2.066, 12.584], ["Cu", 6.325, 4.495, 12.632], ["Cu", -3.559, 6.945, 12.656], ["Cu", 0.401, 1.457, 12.648], ["Cu", -0.352, 3.906, 12.659], ["Cu", -1.076, 6.296, 12.64], ["Cu", 2.832, 0.756, 12.596], ["Cu", 2.116, 3.301, 12.661], ["Cu", 1.408, 5.74, 12.684], ["Cu", 5.327, 0.18, 12.581], ["Cu", 4.567, 2.672, 12.598], ["Cu", 3.859, 5.153, 12.686], ["Cu", 3.217, 7.609, 12.646], ["Cu", 6.013, 3.073, 10.58], ["Cu", 5.292, 5.529, 10.596], ["Cu", 0.009, 0.011, 10.597], ["Cu", -0.692, 2.464, 10.585], ["Cu", -1.433, 4.898, 10.592], ["Cu", -2.136, 7.349, 10.58], ["Cu", 1.785, 1.854, 10.592], ["Cu", 1.059, 4.308, 10.604], ["Cu", 0.341, 6.741, 10.587], ["Cu", 4.248, 1.226, 10.575], ["Cu", 3.533, 3.707, 10.592], ["Cu", 2.822, 6.153, 10.61], ["Cu", 6.737, 0.619, 10.574], ["Rh", -3.582, 6.886, 16.961], ["Rh", 7.917, 0.192, 16.946], ["Rh", 5.628, 1.6, 17.066], ["Rh", 3.378, 3.022, 17.018], ["Rh", 1.026, 4.278, 16.978], ["Rh", 3.139, 2.151, 14.699], ["Rh", 3.302, 0.317, 16.946], ["Rh", 1.034, 1.587, 16.925], ["Rh", -1.247, 2.875, 16.946], ["Rh", -2.516, 5.897, 14.792], ["Rh", 5.703, 1.643, 14.644], ["Rh", 0.955, 6.891, 16.956], ["Rh", -2.054, 6.908, 19.144], ["Rh", 0.248, 0.266, 19.126], ["Rh", 7.161, 1.597, 19.146], ["Rh", 4.863, 2.94, 19.159], ["Rh", 2.561, 4.272, 19.166], ["Rh", 0.252, 5.58, 19.167], ["Rh", 4.849, 0.257, 19.143], ["Rh", 2.555, 1.612, 19.151], ["Rh", 0.253, 2.93, 19.144], ["Rh", -2.04, 4.252, 19.155], ["Rh", 4.869, 5.585, 19.147], ["Rh", 2.551, 6.902, 19.152], ["Rh", -0.52, 6.919, 21.362], ["Rh", 1.778, 0.269, 21.353], ["Rh", -0.521, 1.606, 21.364], ["Rh", 6.394, 2.931, 21.37], ["Rh", 4.091, 4.264, 21.363], ["Rh", 1.787, 5.593, 21.377], ["Rh", 6.388, 0.268, 21.365], ["Rh", 4.083, 1.6, 21.366], ["Rh", 1.787, 2.932, 21.367], ["Rh", -0.516, 4.259, 21.371], ["Rh", -2.819, 5.589, 21.359], ["Rh", 4.089, 6.923, 21.356]]}, "run_times": ["r²SCAN relaxation of a bulk crystal, in our DFT code, 2 runs (1 atoms): 4 to 5 s each on 8 vCPUs (AMD EPYC).", "r²SCAN relaxation of the bulk crystals on their common plane lattice, in our DFT code (1 atoms): 14 s on 8 vCPUs (AMD EPYC).", "search for the stack's forms with the learned potentials PET-MAD-XS and PET-MAD, 2 runs (125 atoms): 368 to 532 s each on 16 vCPUs (AMD EPYC).", "r²SCAN relaxation of the stack, in our DFT code, 8 runs (124 to 125 atoms): 17 to 26 s each on one H200.", "r²SCAN single point of a strained bulk crystal, in our DFT code (1 atoms): 19 s on 8 vCPUs (AMD EPYC).", "r²SCAN single point, in our DFT code, 5 runs (60 to 125 atoms): 26 to 126 s each on one H200.", "r²SCAN relaxation of one of the parted halves, in our DFT code, 2 runs (60 to 65 atoms): 9 to 14 s each on one H200.", "PBEsol relaxation of a bulk crystal, in our DFT code, 2 runs (1 atoms): 5 to 9 s each on 8 vCPUs (AMD EPYC).", "PBEsol single point, in our DFT code, 3 runs (60 to 125 atoms): 16 to 25 s each on one H200.", "RPBE relaxation of a bulk crystal, in our DFT code, 2 runs (1 atoms): 5 to 6 s each on 8 vCPUs (AMD EPYC).", "RPBE single point, in our DFT code, 3 runs (60 to 125 atoms): 18 to 37 s each on one H200.", "r²SCAN transmission in our DFT code, 3 runs (250 atoms): 128 to 142 s each on one H200.", "PBEsol transmission in our DFT code (250 atoms): 131 s on one H200.", "LAK transmission in our DFT code (250 atoms): 198 s on one H200."]}